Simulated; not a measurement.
{"formula": "Y2TiIr3Si4", "space_group": "P-4m2", "property": "Bader charges", "method": {"name": "r²SCAN, with Bader's analysis of the density", "program": "our DFT code", "known_error": "In our tests on over 100 crystals, our DFT code's and VASP's mean charges of an element differed by 0.01 e in the median, and by about 0.3 e at most, in perchlorates, where our DFT code's match a calculation with all the electrons."}, "notes": ["Sites are numbered by element in the order of the structure's list, and are given only where an element's atoms differ by 0.05 e or more.", "A Bader charge is not an oxidation state: in a salt it's usually smaller, and in an alloy it also counts how the atoms share the space.", "Our own script averages the atoms' charges, and gives any maximum of the density on a bond between two like atoms of a non-metal or metalloid to those atoms.", "Electrons between the atoms, as in an electride, count as an atom's unless the density has a maximum there.", "The values leave out spin–orbit coupling."], "structure": {"cell": {"a": 4.044, "c": 10.432}, "sites": [["Y", "2g", 0, 0.5, 0.2549], ["Ti", "1a", 0, 0, 0], ["Ir", "1b", 0.5, 0.5, 0], ["Ir", "2g", 0, 0.5, 0.6236], ["Si", "1c", 0.5, 0.5, 0.5], ["Si", "1d", 0, 0, 0.5], ["Si", "2g", 0, 0.5, 0.8535]], "relaxed_in": "r²SCAN", "starting_structure": "a calculated one from the Alexandria database"}, "values": {"mean_charges_e": {"Y": 1.79, "Ti": 1.32, "Ir": -2.3, "Si": 0.5}, "charges_of_unlike_sites_e": {"Ir1": -1.73, "Ir2": -2.59, "Si1": 1.31, "Si2": 1.35, "Si3": -0.33}, "mean_basin_volumes_Å3": {"Y": 14.6, "Ti": 10.7, "Ir": 25.6, "Si": 13.4}}, "ground_state": {"method": "r²SCAN", "program": "our DFT code", "energy_above_hull_meV_per_atom": 69, "magnetic_order": "none"}, "run_times": {"this_property": ["Our DFT code, r²SCAN single point with Bader charges (10 atoms, 576 k-points): 40 s on 4 vCPUs (AMD EPYC)."]}}